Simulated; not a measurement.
{"formula": "Ag3PdSc3O8", "space_group": "C2/m", "property": "lattice thermal conductivity", "of": {"temperature_K": 300}, "method": {"name": "the phonons' Boltzmann equation by relaxation times, with three-phonon and isotope scattering, and wave-like tunnelling between branches, on forces from r²SCAN", "program": "The DFT code and phono3py 4.13, with our own scripts for the force constants", "known_error": "In our tests near 300 K, some in PBEsol, crystals that were too anharmonic for this method or had imaginary modes came out at 0.3 to 4 times the measured value."}, "notes": ["The crystal is taken as perfectly ordered, and any mixing of its elements on one kind of site, as in a solid solution, would usually lower the conductivity, and greatly if their masses differ widely.", "An element's sites are numbered in the order in which the structure lists them.", "Wavevectors q are in the reciprocal axes of the conventional cell.", "The remaining notes are on the crystal's structure and ground state.", "r²SCAN puts Cu's and Ag's filled d levels too high, so such a compound's gap is typically 0.8 to 1.5 eV too narrow, and can close."], "caution": "Some of these results are doubtful; see the notes after them.", "structure": {"cell": {"a": 10.95, "b": 6.285, "c": 7.523, "beta": 124.53}, "sites": [["Ag", "2a", 0, 0, 0], ["Ag", "4e", 0.25, 0.25, 0], ["Pd", "2d", 0, 0.5, 0.5], ["Sc", "2c", 0, 0, 0.5], ["Sc", "4f", 0.25, 0.25, 0.5], ["O", "4i", 0.0998, 0, 0.3344], ["O", "4i", 0.4004, 0, 0.6601], ["O", "8j", 0.1451, 0.2582, 0.6685]], "relaxed_in": "r²SCAN", "starting_structure": "a calculated one from the Alexandria database"}, "values": {"conductivity_W_per_m_K": null}, "ground_state": {"method": "r²SCAN", "program": "dft", "energy_above_hull_meV_per_atom": 70, "magnetic_order": "none"}, "notes_on_the_results": {"notes": ["The conductivity isn't settled, since the fitted force constants give imaginary phonons, among them one of 6i cm⁻¹ at q = (0, 1/6, 0) (in the Brillouin zone of C2/m), with 47% of its kinetic energy on Ag (31% on Ag2 and 16% on Ag1), 20% on Sc (13% on Sc2), 19% on O and 15% on Pd, which may be the fit's error or a real instability.", "With the imaginary modes simply left out, phono3py gives 17 W/(m K) at 300 K, as a mean over directions, with principal values from 13 to 23. That is by relaxation times and tunnelling, and without four-phonon scattering. It may be far off, and counts as no value. In our test in DFT, five real crystals with modes of up to 110i cm⁻¹ came out at 0.3 to 1.9 times their measured conductivities.", "A separate calculation of its harmonic spectrum, by frozen waves, found no imaginary mode at its own wavevectors."]}, "run_times": {"this_property": ["Drawing of randomly displaced supercells: 2 s on 4 vCPUs (Intel Xeon).", "r²SCAN single point, 94 runs: from 6 s (45 atoms, 12 k-points) to 64 s (75 atoms, 18 k-points) on 16 vCPUs, summing to 36 min.", "r²SCAN single point, 2 runs (45 atoms, 9 k-points): 45 s each on 4 vCPUs (Intel Xeon).", "r²SCAN DFPT permittivity and Born charges with their ground state (15 atoms, 100 k-points, further k-points of its own for the field's response): 50 s on 16 vCPUs (Intel Xeon).", "phono3py, harmonic phonons, after a fit of force constants to given forces (15 atoms, 490 q-points): 80 s on 16 vCPUs (Intel Xeon).", "phono3py, phonon Boltzmann transport by relaxation times with three-phonon scattering, after a fit of force constants to given forces (15 atoms, 490 q-points): 3.9 min on 16 vCPUs (Intel Xeon).", "Together these used 11 vCPU-hours."]}}